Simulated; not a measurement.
{"formula": "V2O3F", "space_group": "Amm2", "property": "orbital make-up of the electronic states", "method": {"name": "r²SCAN+U (U = 1 eV on V), with Löwdin's projections of the states", "program": "our DFT code", "known_error": "In our tests on eleven compounds of Cr to Ni, VASP's U, which acts on other orbitals than our DFT code's, gave the d states 1 to 9 points more of the valence edge, in one made the lowest empty state another band's, and moved the d states' centre up by up to 0.4 eV and the anion's p down by up to 0.6 in the five where those were compared, while another choice of orbitals often changes a share by 10 to 60% of itself."}, "notes": ["Our DFT code projects the states on free atoms' orbitals, made orthogonal by Löwdin's method, and our own script averages over energy, so counts and shares are approximate.", "A shell's centre is the mean energy of the middle 80% of its filled states, over all its element's atoms, and its marks are the means around their 10% and 90% points. Its count includes its share of the bonds, so a formally empty shell has one too.", "What a shell has below the lowest energy that is counted, as in the 2s bands of N, O and F, is left out, so its count can be short.", "Energies are from the valence-band top, and states are counted down to −12 eV. A shell may have gaps between its marks, so its centre is a mean and needn't be a level. Weight in a distant band can pull a mark far out, and the centre too.", "The U lowers the filled states of the shell that it acts on and raises the empty ones, so these figures depend on its size.", "The shares of the highest filled and the lowest empty state are means over any states that are degenerate with them. Those within 0.3 eV can differ, since a flatter band nearby can outweigh that state.", "The rest of the states lies in shells that aren't named, such as most elements' outer s, or in no orbital, as between the atoms. Most metals' empty p shells aren't projected on, so their neighbours' counts and shares take in part of that weight.", "The remaining notes are on the crystal's structure and ground state.", "In our tests on oxides, the gap in r²SCAN with a U missed measured ones by 0.5 eV on average, and was about as often too wide as too narrow.", "r²SCAN+U can choose the wrong magnetic order, or give one to a crystal that really has none."], "caution": "The crystal's structure or ground state is in some doubt; see the notes after the results.", "structure": {"cell": {"a": 2.984, "b": 6.293, "c": 6.684}, "sites": [["V", "2a", 0, 0, 0], ["V", "2b", 0.5, 0, 0.4554], ["O", "2a", 0, 0, 0.2628], ["O", "4e", 0.5, 0.1942, 0.9601], ["F", "2a", 0, 0, 0.6617]], "relaxed_in": "r²SCAN+U (U = 1 eV on V)", "starting_structure": "a calculated one from the Alexandria database"}, "values": {"filled_shells": {"V 3d": {"electrons_per_atom": 3.0, "centre_eV": -3.08, "lower_mark_eV": -6.5, "upper_mark_eV": -0.3}, "O 2p": {"electrons_per_atom": 4.9, "centre_eV": -4.27, "lower_mark_eV": -6.3, "upper_mark_eV": -2.5}, "F 2p": {"electrons_per_atom": 5.6, "centre_eV": -6.13, "lower_mark_eV": -7.2, "upper_mark_eV": -4.2}}, "shares_within_0.3_eV_of_the_valence_band_top_percent": {"V 3d": 81, "O 2p": 15, "F 2p": 2, "the rest": 2}, "shares_within_0.3_eV_of_the_conduction_band_bottom_percent": {"V 3d": 88, "O 2p": 10, "F 2p": 1, "the rest": 1}, "shares_of_the_highest_filled_state_percent": {"V 3d": 72, "O 2p": 22, "F 2p": 2, "the rest": 3}, "shares_of_the_lowest_empty_state_percent": {"V 3d": 92, "O 2p": 7, "the rest": 2}, "other_spins_edge_below_the_valence_band_top_eV": 1.78, "other_spins_edge_above_the_conduction_band_bottom_eV": 1.34, "top_and_bottom_have_opposite_spins": false}, "ground_state": {"method": "r²SCAN+U", "program": "our DFT code", "energy_above_hull_meV_per_atom": 5, "magnetic_order": "ferromagnetic"}, "notes_on_the_results": {"notes": ["The remaining notes are on the crystal's structure and ground state.", "The crystal lies 5 meV per atom above another structure of this formula, one from the Materials Project in space group Imma.", "The electrons with a U may settle in several states, and this is the lowest that a search found in this cell."]}, "run_times": {"this_property": ["Our DFT code, r²SCAN+U single point with density of states (6 atoms, 490 k-points, 2,736-point k-mesh for the density of states, spin-polarised): 31 s on 16 vCPUs (AMD EPYC)."]}}